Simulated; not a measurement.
{"formula": "PbFe2(P2O7)2", "space_group": "P-1", "property": "electric field gradients and quadrupole couplings", "method": {"name": "r²SCAN+U (U = 2.5 eV on Fe)", "program": "dft", "known_error": "In our tests on 74 crystals, none a known magnet or with a U, 83 quadrupole couplings lay typically 10% from the measured ones, but small ones can be far off, and in four salts with nearly degenerate d orbitals Fe's Mössbauer splittings were mostly 1.6 to 3 times too large."}, "notes": ["The gradients are for atoms at rest. Vzz is the tensor's principal value of largest size. A coupling is the size of eQVzz/h, for the isotope's tabulated quadrupole moment Q (Stone, IAEA, INDC(NDS)-0833, 2021). A site's number counts its element's sites in the structure's order.", "Spin–orbit coupling is left out, which can move the gradients at and beside Pb. In our tests it moved some heavy elements' by next to nothing, and Bi's in Bi₂Se₃ by over half.", "We haven't compared a gradient at Pb with measurement, so the known error doesn't cover it.", "The gradients are those of the magnetic state, whose order, uneven filling of the orbitals or slight distortion can give a site a gradient or an asymmetry that the structure's symmetry forbids. Where it makes a site's atoms differ, the largest is given. An NQR line leaves out the hyperfine field of that order, which would split it.", "The remaining notes are on the crystal's structure and ground state.", "In our tests on oxides, the gap in r²SCAN with a U missed measured ones by 0.5 eV on average, and was about as often too wide as too narrow.", "r²SCAN+U can choose the wrong magnetic order, or give one to a crystal that really has none."], "structure": {"cell": {"a": 4.819, "b": 7.146, "c": 7.888, "alpha": 89.71, "beta": 87.62, "gamma": 73.23}, "sites": [["Pb", "1a", 0, 0, 0], ["Fe", "1b", 0, 0, 0.5], ["Fe", "1e", 0.5, 0.5, 0], ["P", "2i", 0.0341, 0.3816, 0.2472], ["P", "2i", 0.3827, 0.2301, 0.7021], ["O", "2i", 0.0888, 0.198, 0.3501], ["O", "2i", 0.116, 0.6465, 0.9159], ["O", "2i", 0.1831, 0.0973, 0.7063], ["O", "2i", 0.191, 0.445, 0.6501], ["O", "2i", 0.3084, 0.4374, 0.2079], ["O", "2i", 0.3781, 0.8207, 0.4318], ["O", "2i", 0.4855, 0.2426, 0.8835]], "relaxed_in": "r²SCAN+U (U = 2.5 eV on Fe)", "starting_structure": "a measured one from the Crystallography Open Database"}, "values": {"sites": {"Pb": {"Vzz_1e21_V_per_m2": 22.7, "asymmetry": 0.64}, "Fe1": {"Vzz_1e21_V_per_m2": 4.54, "asymmetry": 0.58}, "Fe2": {"Vzz_1e21_V_per_m2": 4.99, "asymmetry": 0.75}, "P1": {"Vzz_1e21_V_per_m2": 4.52, "asymmetry": 0.66}, "P2": {"Vzz_1e21_V_per_m2": 5.25, "asymmetry": 0.42}, "O1": {"Vzz_1e21_V_per_m2": 10.0, "asymmetry": 0.27, "Vzz_axis": "towards a neighbouring P", "isotope": "17O", "quadrupole_coupling_size_MHz": 6.2, "highest_NQR_line_MHz": 1.83}, "O2": {"Vzz_1e21_V_per_m2": 8.74, "asymmetry": 0.7, "Vzz_axis": "towards a neighbouring P", "isotope": "17O", "quadrupole_coupling_size_MHz": 5.41, "highest_NQR_line_MHz": 1.5}, "O3": {"Vzz_1e21_V_per_m2": 8.76, "asymmetry": 0.6, "Vzz_axis": "towards a neighbouring P", "isotope": "17O", "quadrupole_coupling_size_MHz": 5.42, "highest_NQR_line_MHz": 1.53}, "O4": {"Vzz_1e21_V_per_m2": 13.7, "asymmetry": 0.44, "Vzz_axis": "at 25° to its shortest bond (to P)", "isotope": "17O", "quadrupole_coupling_size_MHz": 8.51, "highest_NQR_line_MHz": 2.46}, "O5": {"Vzz_1e21_V_per_m2": 9.44, "asymmetry": 0.18, "Vzz_axis": "towards a neighbouring P", "isotope": "17O", "quadrupole_coupling_size_MHz": 5.85, "highest_NQR_line_MHz": 1.74}, "O6": {"Vzz_1e21_V_per_m2": 10.0, "asymmetry": 0.16, "Vzz_axis": "towards a neighbouring P", "isotope": "17O", "quadrupole_coupling_size_MHz": 6.19, "highest_NQR_line_MHz": 1.85}, "O7": {"Vzz_1e21_V_per_m2": 8.7, "asymmetry": 0.63, "Vzz_axis": "towards a neighbouring P", "isotope": "17O", "quadrupole_coupling_size_MHz": 5.39, "highest_NQR_line_MHz": 1.52}}}, "ground_state": {"method": "r²SCAN+U", "program": "dft", "energy_above_hull_meV_per_atom": 0, "magnetic_order": "ferrimagnetic"}, "notes_on_the_results": {"notes": ["By Löwdin's projections, O1's p orbital along the axis of Vzz holds 1.58 electrons, and the two across it 1.79 each on average; O4's p orbital along the axis of Vzz holds 1.47 electrons, and the two across it 1.80 each on average; O6's p orbital along the axis of Vzz holds 1.57 electrons, and the two across it 1.79 each on average. These counts move charge from anions to cations, so they compare only between sites with like neighbours, and to about 0.03 electron. In our tests such counts followed large changes of a gradient, but not always those of about 10%.", "The remaining notes are on the crystal's structure and ground state.", "Its opposed Fe moments are equal, as in an antiferromagnet, and it counts as ferrimagnetic only because no symmetry relates their sites."]}, "run_times": {"this_property": ["r²SCAN+U single point with electric field gradients (21 atoms, 160 k-points, spin-polarised): 42 s on 16 vCPUs (AMD EPYC).", "r²SCAN+U single point (21 atoms, 160 k-points, spin-polarised): 51 s on 16 vCPUs (AMD EPYC).", "Together these used 25 vCPU-minutes."]}}